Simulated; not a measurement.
{"formula": "NaNdSe2", "space_group": "R-3m", "property": "surface energy and band edges", "of": {"face": "(1 0 -1 1)", "termination": "half a plane of Na, with Se at 0.89 Å beneath it as cut"}, "method": {"name": "r²SCAN+rVV10 on a slab, with HSE06 for the band edges that are marked so", "program": "our DFT code", "known_error": "In our tests on ten faces, ionisation energies were on average 0.4 eV off in HSE06 and 0.8 in r²SCAN, and up to 1.1 and 1.7 too low (MgO), and seven faces' affinities 0.3 and 0.4 eV off on average, and up to 0.9 and 1.2; the surface energy is untested."}, "notes": ["The band edges are the crystal's own, and leave out the face's states in the gap.", "The cut leaves half of one plane on each side, and a face that ends in a whole plane can have very different values.", "The cut breaks 10.1 Na–Se (3.03 Å) and 6.7 Nd–Se (2.96 Å) bonds per nm², for the two new faces together.", "The band edges leave out the 4f levels of Nd, which may really lie in the gap and set the ionisation energy or the affinity.", "The slab is bare and stoichiometric. A learned potential (PET-OMat) chose its cut and starting positions, from which r²SCAN+rVV10 relaxed it, with its middle held. A reconstruction may have been missed.", "The remaining notes are on the crystal's structure and ground state.", "Nd is calculated as trivalent, with its 4f electrons held in the core, so their moment and levels are left out. Its PAW file is pslibrary's, regenerated with an added f projector that was set by agreement with VASP.", "The gap in r²SCAN+rVV10 is usually too narrow, but the 4f levels that are left out, above all Pr's and Tb's, can really lie inside a wide gap, and make the real one narrower still."], "values": {"surface_energy_J_per_m2": 0.76, "ionisation_energy_eV": 5.25, "electron_affinity_eV": 3.17, "ionisation_energy_hse06_eV": 5.5, "electron_affinity_hse06_eV": 2.98, "gap_at_face_eV": 1.92, "filled_surface_states_above_valence_top_eV": 0.16, "tensile_surface_stress_averaged_over_directions_N_per_m": 0.0, "outer_atoms_move_out_from_slab_middle_A": {"Na": -0.32}}, "structure": {"cell": {"a": 4.248, "c": 20.638}, "sites": [["Na", "3a", 0, 0, 0], ["Nd", "3b", 0, 0, 0.5], ["Se", "6c", 0, 0, 0.2468]], "relaxed_in": "r²SCAN+rVV10", "starting_structure": "a calculated one from the Materials Project", "slab": {"atoms": 48, "thickness_A": 21.7, "surface_cell": {"a": 7.3, "b": 8.5, "gamma": 73.1}}}, "ground_state": {"method": "r²SCAN+rVV10", "program": "our DFT code", "energy_above_hull_meV_per_atom": 0, "magnetic_order_without_4f_moments": "none"}, "run_times": {"this_property": ["The learned potential PET-OMat, first guess at the structure, which DFT may not use (4 atoms): 7 s on 4 vCPUs (AMD EPYC).", "The learned potential PET-OMat, screening and relaxations of candidate slabs, 3 runs (at most 128 atoms): from 18 s (1 face) to 1.8 min (13 faces) on 16 vCPUs, summing to 2.6 min.", "Our DFT code, r²SCAN+rVV10 relaxation in a fixed cell, 6 runs (cell with vacuum): from 16 s (16 atoms, 12 k-points, 5 steps) to 49 s (48 atoms, 6 k-points, 4 steps) on 16 vCPUs, summing to 2.9 min.", "Our DFT code, r²SCAN+rVV10 single point, 7 runs: from 10 s (4 atoms, 135 k-points) to 51 s (20 atoms, 15 k-points, cell with vacuum) on 4 vCPUs (Intel Xeon), summing to 3.0 min.", "Our DFT code, r²SCAN+rVV10 single point, 5 runs (cell with vacuum): from 11 s (32 atoms, 4 k-points) to 35 s (48 atoms, 9 k-points) on 16 vCPUs, summing to 1.7 min.", "Our DFT code, r²SCAN+rVV10 single point with band energies, 3 runs (cell with vacuum): from 32 s (24 atoms, 15 k-points, bands at 26 k-points) to 1.9 min (48 atoms, 9 k-points, bands at 20 k-points) on 16 vCPUs (Intel Xeon), summing to 3.0 min.", "Our DFT code, r²SCAN+rVV10 single point with band energies, 2 runs (4 atoms, bands at 1 k-point): 7 s (64 k-points) and 8 s (108 k-points) on 4 vCPUs (Intel Xeon).", "Our DFT code, HSE06 single point with band energies (4 atoms, 108 k-points, bands at 1 k-point): 11 s on 16 vCPUs (AMD EPYC).", "Our DFT code, HSE06 single point, 3 runs (cell with vacuum): from 2.3 min (20 atoms, 6 k-points) to 27 min (32 atoms, 4 k-points) on 16 vCPUs (Intel Xeon), summing to 32 min.", "Together these used 12 vCPU-hours.", "These runs were for 3 cuts of its faces together."]}}